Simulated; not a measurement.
{"formula": "MgGeP2", "space_group": "I-42d", "property": "point defect", "of": {"defect": "C on P's site"}, "method": {"name": "HSE06 supercell at one k-point, with the atoms held where r²SCAN left them after a search in PBEsol, and corrected for its size", "program": "VASP 6.6.1, with our DFT code for the band gap and the permittivities, and pydefect 0.10.1 for the correction", "known_error": "Only two deep acceptors' levels were checked, which were 0.06 and 0.13 eV deeper than measured."}, "notes": ["Charges from +3 to −1 were calculated, in a supercell of 48 atoms whose images lie 10.5 Å apart. There, at one mean-value k-point, away from Γ, VASP relaxed 16 defect structures with PBEsol, and then, with r²SCAN, the best at each charge that the defect held. A relaxation stops, often at its first step in the second functional, once it is predicted to gain under 4 meV more in the first or 8 meV in the second, and that gain is counted. One that runs out of steps may have up to 50 meV left. The size correction (after Kumagai and Oba) uses a static permittivity of 10.4 to 11.0 by axis.", "Only the nearest neighbours are listed, so longer bonds may be left out.", "The remaining notes are on the crystal's structure and ground state.", "The gap in r²SCAN is typically 20 to 30% too narrow, by our tests."], "values": {"host_band_gap_eV": 2.11, "stable_charges": [0, -1], "transition_levels": [{"charges": "0/-1", "above_valence_band_eV": 0.31, "below_conduction_band_eV": 1.8}]}, "structure": {"cell": {"a": 5.765, "c": 10.616}, "sites": [["Mg", "4a", 0, 0, 0], ["Ge", "4b", 0, 0, 0.5], ["P", "8d", 0.2804, 0.25, 0.125]], "relaxed_in": "r²SCAN", "starting_structure": "a calculated one from the Materials Project"}, "ground_state": {"method": "r²SCAN", "program": "our DFT code", "energy_above_hull_meV_per_atom": 4, "magnetic_order": "none"}, "notes_on_the_results": {"notes": ["VASP then ran HSE06 on three of the defect's structures and on the perfect cell, with the atoms held. Those are the states that were stable in r²SCAN or might become so, and the hybrid hasn't tested any other charge. The valence-band top is the perfect cell's highest level, moved by r²SCAN's step from its k-point to the true top, and the gap of 2.1 eV is HSE06's by our DFT code.", "As the Fermi level rises through the gap, the defect's charge goes from 0 to −1. (0/−1) lies 0.31 eV above the valence-band top and 1.80 eV below the conduction-band bottom. No positive state was found to be stable in the gap.", "Counting from the valence-band top, the study from r²SCAN's energies, in the same gap, has (0/−1) at 0.36 eV.", "At a charge of −1, it has 2 Ge at 1.96 Å and 2 Mg at 2.21 Å, where P had 2 Ge at 2.33 Å and 2 Mg at 2.54 Å. At a charge of 0, with one unpaired electron and 61% of the atoms' spin on one C, it has 2 Ge at 2.02 Å and 2 Mg at 2.31 to 2.35 Å, where P had 2 Ge at 2.33 Å and 2 Mg at 2.54 Å."]}, "run_times": {"this_property": ["Our DFT code, r²SCAN single point (8 atoms, 75 k-points): 6 s on 4 vCPUs (AMD EPYC).", "Our DFT code, HSE06 single point with band energies (8 atoms, 75 k-points, bands at 2 k-points): 31 s on 16 vCPUs (AMD EPYC).", "Our DFT code, r²SCAN single point with band energies (8 atoms, 5×5×5 k-mesh, bands at 4 k-points): 6 s on 4 vCPUs (AMD EPYC).", "Our DFT code, r²SCAN DFPT Γ-point phonons, permittivity and Born charges with their ground state (8 atoms, 5×5×5 k-mesh, further k-points of its own for the field's response): 55 s on 4 vCPUs (AMD EPYC 9R45).", "pydefect, finite-size charge corrections, 23 runs: 2 to 3 s each on 4 vCPUs, summing to 54 s.", "Its runs, timed or not, include those on the perfect crystal, and the semilocal search for the defect's structures."]}}